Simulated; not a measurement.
{"formula": "LaYRh2In4", "space_group": "Amm2", "property": "optical response and colour of a metal", "method": {"name": "r²SCAN", "program": "dft", "known_error": "In our tests on 21 metals, its reflectance near 633 nm missed the measured one by 4 percentage points in the median, but by 19 to 28 in copper, TiN and AuAl₂, and in an earlier test by 38 in VN."}, "notes": ["The spectrum is that of independent particles, without local fields or spin–orbit coupling. The free electrons' damping isn't calculated, but taken as 0.1 eV. The transitions between bands are smeared by 0.1 eV, and their lifetimes, which would smooth peaks and dips, are left out.", "A reflectance is a flat surface's at normal incidence, and the colour is that of its mirror reflection in daylight. They and ε are means over polarisations. The film is free-standing and has that mean ε, and the sunlight is AM1.5G. The sphere is far smaller than the wavelength, and a value for a range is a mean over photon energy. The dip is the lowest clear local minimum from 390 to 750 nm, and its place is only rough.", "r²SCAN misplaces the f levels of La, so the transitions from or to them are unreliable.", "The lowest plasmon is taken as the first energy at which ε₁ rises through zero with an ε₂ under 2, or under 5 if that zero is sharp. The strongest peak of energy loss can lie far higher. Over 8 eV ε₁ often grazes zero, so the plasmon can be many eV wide, and another zero could have counted. Its energy hasn't been tested against measurement."], "values": {"unscreened_plasma_energy_of_free_electrons_eV": 3.67, "least_unscreened_plasma_energy_over_polarisations_eV": 3.48, "polarisation_of_plasmon_and_onset": "along b", "lowest_plasmon_eV": 12.49, "interband_onset_eV": null, "reflectance_percent": {"450 nm": 52, "550 nm": 47, "633 nm": 51, "650 nm": 51}, "permittivity_at_633_nm": {"ε1": 3.0, "ε2": 19}, "dip_in_reflectance": {"wavelength_nm": 550, "reflectance_percent": 47}, "interband_ε2": {"0.5 eV": 68, "0.75 eV": 42, "1 eV": 21, "1.25 eV": 19, "1.5 eV": 18, "2 eV": 18, "3 eV": 15, "5 eV": 8.7}, "colour_CIELAB": {"L*": 75, "a*": 3, "b*": -3, "C*": 4}, "sunlight_absorbed_by_an_opaque_piece_percent": 45, "daylight_through_a_10_nm_film_percent": 25, "width_of_hyperbolic_range_eV": 0.0, "absorption_of_a_small_sphere_in_water_um2_per_um3": {"400 to 700 nm": 14, "700 to 1350 nm": 6.7}, "mean_interband_ε2_from_800_to_2500_nm": 31}, "structure": {"cell": {"a": 7.996, "b": 4.447, "c": 10.103}, "sites": [["La", "2a", 0, 0, 0], ["Y", "2b", 0.5, 0, 0.1288], ["Rh", "2a", 0, 0, 0.2686], ["Rh", "2b", 0.5, 0, 0.8479], ["In", "4c", 0.2058, 0, 0.7094], ["In", "4c", 0.306, 0, 0.4149]], "relaxed_in": "r²SCAN", "starting_structure": "a calculated one from the Open Quantum Materials Database"}, "ground_state": {"method": "r²SCAN", "program": "dft", "energy_above_hull_meV_per_atom": 7, "magnetic_order": "none"}, "notes_on_the_results": {"notes": ["The free electrons' plasma energy is 3.67 eV (3.5 along a, 3.9 along b and 3.6 along c). The plasmon is given for light polarised along b, where the crystal conducts best. That polarisation's ε₁ first rises through zero at 2.24 eV, but with an ε₂ of 13 that is too damped to count as a plasmon. The lowest zero that is sharp, or has little loss, is the plasmon at 12.49 eV.", "For light polarised along b, the ε₂ of the transitions between bands is already over 1 at 0.3 eV, the lowest energy that is looked at, so no onset is given. A clear window, in which it stays under 1 just above the plasmon, is looked for only where the plasmon lies under 5 eV.", "At 633 nm, by axis, ε is 2.1 + 14i along a, −2.5 + 16i along b and 9.5 + 25i along c. Depending on the polarisation, it reflects 46% along a, 53% along b and 53% along c, a contrast of 8 points by the unrounded values.", "The absorption of a small sphere of it in water has no strong, clear peak between 0.5 and 5 eV, but rises to 61 μm² per μm³ by 5 eV. The sphere's plasmon needs ε₁ near −3.5 and a small ε₂.", "From 1.14 eV to 2.23 eV, ε₁ is negative for one polarisation and positive for another, and that is the widest of several such stretches. But to count as hyperbolic it has to be larger in size than ε₂ in both, and no such range is 0.05 eV wide. Within that stretch it comes nearest at 1.28 eV, where ε is −1.7 + 15i along a, −6.0 + 24i along b and 6.1 + 17i along c."]}, "run_times": {"this_property": ["r²SCAN single point with independent-particle optics (8 atoms, 400 k-points, 200-point k-mesh for the optics, 133 bands, k·p interpolation between the k-points): 2.4 min on 4 vCPUs (AMD EPYC)."]}}